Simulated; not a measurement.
{"material": "amorphous Sc₂O₃ on InSb", "family": "amorphous insulators on silicon, germanium and other cubic channels", "design": {"channel": "InSb", "host": "Sc", "guest": null, "share": 0.2, "nitrogen": 0}, "what": "one periodic stack of amorphous Sc₂O₃ and InSb(001), with two interfaces", "formula": "In48Sc74O123Sb40", "method": "A stack is periodic, with two abrupt interfaces on InSb(001), and has no native oxide, interlayer, hydrogen or fixed charge. Both of the channel's faces end in In. The insulator has just enough extra anions to take the electrons of the faces' cut bonds. The insulator was melted and quenched between the faces by the learned potential PET-MAD, with every mass set to 25 u, under restraints that keep the channel whole, its back bonds free of anions, the anions apart and the film unpolarised. Then r²SCAN relaxed it for up to about eight steps at one k-point, with the channel's inner planes held, and lined up the two sides by the potentials at their atoms. The insulator's edges are medians over 6 cells of the glass alone, which PET-MAD quenched and r²SCAN relaxed. They are from PBE0 with 1/ε∞ of exact exchange, in one snapshot of PET-MAD's zero-point and 300 K vibrations. The channel's edges are HSE06's at r²SCAN's lattice, with the valence edge raised as spin–orbit coupling raises r²SCAN's. The code is our DFT code, but for the channel's lattice and spin–orbit shift and the glass's ε∞, which are VASP's.", "check_against_measurements": {"summary": "This method failed its check, against internal photoemission from one group on 12 channels and photoemission from seven groups on silicon. Between channels, a change in the insulator's conduction edge over the channel's valence edge was 0.68 eV off (root mean square), where 0.5 was allowed and predicting no change gives 0.70. A change of insulator was 0.69 eV off for electrons, against 0.64, and 0.87 for holes, against 0.92. Without silica, both were about twice as far off as predicting no change. Against internal photoemission, the conduction edges of insulators other than silica lay 0.5 eV too low on silicon, on average, and 0.5 eV too high on germanium. Barriers for holes were 0.7 eV too high on average, and Al₂O₃'s and HfO₂'s on silicon 0.9 to 2.3 eV too high. Nine of the alloy channels weren't compared, SiGe among them. The channel's gap, which the barrier for electrons subtracts, is unchecked, as are the density, the permittivity and the bonds.", "properties": {}}, "caveats": ["The potential feels no long-range field, and it sets where the ions near the interface end up, and so the interface's dipole. Melting eight pairs again in r²SCAN moved their mean barriers by up to 0.7 eV, and the standard errors leave that out.", "A stack has a gap if r²SCAN gives it over 0.3 eV at its one k-point. The others are averaged in, and the mean is unsound if they are the majority.", "By our own rule, a cell is partly crystallised if its cations' strongest Bragg peak is over half a perfect crystal's. Glassy ones have 0.15 to 0.4 of it, and some lie between.", "The hybrid's gaps of these glasses can miss those of real films by about 2 eV either way. Silica's is 9.9 eV against a measured 8.9 (Afanas'ev and Stesmans, 2000)."], "caution": "Some of these results are doubtful; see the notes after them.", "this_stack": {"electron_barrier_ev": 3.143, "hole_barrier_ev": 2.617, "r2scan_gap_at_one_k_point_ev": 0.961}, "mean_of_all_stacks": {"electron_barrier_ev": 3.278, "hole_barrier_ev": 2.483, "percent_with_a_gap": 90.0}, "partly_crystallised": false, "strongest_bragg_peak_of_the_cations": 0.181, "mean_atom_of_the_channel_faces": {"bonds_to_insulator_anions": 2.312, "bonds_to_insulator_cations": 0.25, "bonds_along_the_face": 0.0, "share_with_under_four_bonds": 0.062}, "largest_force_left_ev_angstrom": 0.056, "quench_ps": 13.8, "structure_from_learned_potential": {"lattice_angstrom": [[13.113, 0.0, 0.0], [0.0, 13.113, 0.0], [0.0, 0.0, 34.645]], "sites_fractional": [["In", 0.0522, 0.0409, 0.4879], ["In", 0.2461, 0.2509, 0.4623], ["In", 0.9752, 0.4585, 0.4794], ["In", 0.3002, 0.7293, 0.4803], ["In", 0.4685, 0.9524, 0.4855], ["In", 0.7518, 0.2524, 0.467], ["In", 0.4422, 0.4761, 0.476], ["In", 0.7625, 0.8024, 0.4716], ["Sb", 0.1128, 0.3789, 0.4218], ["Sb", 0.3855, 0.1134, 0.429], ["Sb", 0.1423, 0.8729, 0.4387], ["Sb", 0.383, 0.6175, 0.4187], ["Sb", 0.6127, 0.3782, 0.4279], ["Sb", 0.8853, 0.1072, 0.4312], ["Sb", 0.6131, 0.889, 0.4245], ["Sb", 0.8788, 0.6302, 0.4343], ["In", 0.9922, 0.2423, 0.3784], ["In", 0.2503, 0.9974, 0.3816], ["In", 0.0081, 0.7543, 0.3842], ["In", 0.2453, 0.497, 0.376], ["In", 0.4999, 0.2469, 0.3796], ["In", 0.7523, 0.0026, 0.3784], ["In", 0.5074, 0.7536, 0.376], ["In", 0.7503, 0.5027, 0.3824], ["Sb", 0.125, 0.125, 0.3312], ["Sb", 0.375, 0.375, 0.3312], ["Sb", 0.125, 0.625, 0.3312], ["Sb", 0.375, 0.875, 0.3312], ["Sb", 0.625, 0.125, 0.3312], ["Sb", 0.875, 0.375, 0.3312], ["Sb", 0.625, 0.625, 0.3312], ["Sb", 0.875, 0.875, 0.3312], ["In", 0.0, 0.0, 0.2839], ["In", 0.25, 0.25, 0.2839], ["In", 0.0, 0.5, 0.2839], ["In", 0.25, 0.75, 0.2839], ["In", 0.5, 0.0, 0.2839], ["In", 0.75, 0.25, 0.2839], ["In", 0.5, 0.5, 0.2839], ["In", 0.75, 0.75, 0.2839], ["Sb", 0.125, 0.375, 0.2366], ["Sb", 0.375, 0.125, 0.2366], ["Sb", 0.125, 0.875, 0.2366], ["Sb", 0.375, 0.625, 0.2366], ["Sb", 0.625, 0.375, 0.2366], ["Sb", 0.875, 0.125, 0.2366], ["Sb", 0.625, 0.875, 0.2366], ["Sb", 0.875, 0.625, 0.2366], ["In", 0.0, 0.25, 0.1892], ["In", 0.25, 0.0, 0.1892], ["In", 0.0, 0.75, 0.1892], ["In", 0.25, 0.5, 0.1892], ["In", 0.5, 0.25, 0.1892], ["In", 0.75, 0.0, 0.1892], ["In", 0.5, 0.75, 0.1892], ["In", 0.75, 0.5, 0.1892], ["Sb", 0.125, 0.125, 0.1419], ["Sb", 0.375, 0.375, 0.1419], ["Sb", 0.125, 0.625, 0.1419], ["Sb", 0.375, 0.875, 0.1419], ["Sb", 0.625, 0.125, 0.1419], ["Sb", 0.875, 0.375, 0.1419], ["Sb", 0.625, 0.625, 0.1419], ["Sb", 0.875, 0.875, 0.1419], ["In", 0.9981, 0.9995, 0.0926], ["In", 0.2548, 0.2498, 0.0942], ["In", 0.005, 0.498, 0.0952], ["In", 0.2444, 0.7533, 0.0921], ["In", 0.5003, 0.0014, 0.0936], ["In", 0.7662, 0.2352, 0.0931], ["In", 0.5011, 0.4996, 0.0948], ["In", 0.7414, 0.7594, 0.0938], ["Sb", 0.1354, 0.3822, 0.045], ["Sb", 0.3956, 0.1425, 0.0467], ["Sb", 0.1194, 0.8759, 0.0399], ["Sb", 0.3724, 0.619, 0.0462], ["Sb", 0.6414, 0.379, 0.0518], ["Sb", 0.866, 0.1017, 0.0394], ["Sb", 0.5949, 0.8561, 0.0441], ["Sb", 0.891, 0.6456, 0.0533], ["In", 0.0406, 0.2075, 0.0173], ["In", 0.248, 0.0277, 0.0074], ["In", 0.9543, 0.7804, 0.9932], ["In", 0.2934, 0.4698, 0.9973], ["In", 0.5175, 0.2878, 0.9974], ["In", 0.694, 0.9246, 0.9788], ["In", 0.4913, 0.7118, 0.9879], ["In", 0.7457, 0.536, 0.014], ["O", 0.3358, 0.1277, 0.6447], ["O", 0.3426, 0.1921, 0.5663], ["Sc", 0.1202, 0.9752, 0.8821], ["Sc", 0.7362, 0.7489, 0.8167], ["Sc", 0.0344, 0.485, 0.5751], ["O", 0.1174, 0.7697, 0.6462], ["O", 0.3283, 0.3564, 0.4983], ["O", 0.5688, 0.2481, 0.9438], ["O", 0.2862, 0.8812, 0.7932], ["O", 0.9558, 0.0969, 0.5372], ["Sc", 0.3711, 0.64, 0.9065], ["O", 0.9245, 0.4062, 0.7996], ["O", 0.0416, 0.8385, 0.7698], ["Sc", 0.0991, 0.7375, 0.9081], ["O", 0.5384, 0.3269, 0.5864], ["Sc", 0.7871, 0.5964, 0.5324], ["Sc", 0.143, 0.6848, 0.5974], ["Sc", 0.9006, 0.5701, 0.9156], ["O", 0.6495, 0.4725, 0.9097], ["O", 0.5918, 0.9156, 0.5213], ["O", 0.9499, 0.4721, 0.6322], ["Sc", 0.6461, 0.5804, 0.7623], ["Sc", 0.2513, 0.4095, 0.7166], ["Sc", 0.8238, 0.3597, 0.5457], ["O", 0.0061, 0.6372, 0.5852], ["O", 0.8417, 0.7892, 0.7788], ["Sc", 0.1817, 0.502, 0.8992], ["O", 0.8064, 0.686, 0.5759], ["O", 0.2958, 0.5234, 0.9409], ["Sc", 0.2462, 0.1747, 0.9344], ["Sc", 0.4244, 0.5236, 0.7484], ["O", 0.3637, 0.5071, 0.8719], ["O", 0.1993, 0.9842, 0.7077], ["O", 0.4924, 0.3429, 0.8712], ["O", 0.7586, 0.0057, 0.5765], ["Sc", 0.5059, 0.3382, 0.6455], ["O", 0.9533, 0.7379, 0.9325], ["Sc", 0.9865, 0.8572, 0.6465], ["O", 0.3915, 0.7893, 0.946], ["Sc", 0.5722, 0.7589, 0.538], ["O", 0.3367, 0.1197, 0.7588], ["Sc", 0.9113, 0.8949, 0.7476], ["O", 0.8603, 0.815, 0.8526], ["Sc", 0.887, 0.6283, 0.6216], ["Sc", 0.0733, 0.3778, 0.7831], ["Sc", 0.1987, 0.6637, 0.6803], ["Sc", 0.325, 0.9099, 0.9206], ["Sc", 0.5386, 0.3269, 0.7479], ["Sc", 0.0131, 0.0846, 0.6813], ["O", 0.7846, 0.1868, 0.7343], ["O", 0.1819, 0.4911, 0.766], ["O", 0.8004, 0.3498, 0.6806], ["O", 0.3977, 0.3614, 0.7301], ["Sc", 0.2353, 0.4612, 0.5286], ["O", 0.0884, 0.8093, 0.8565], ["O", 0.7735, 0.24, 0.8939], ["O", 0.5481, 0.485, 0.6347], ["O", 0.3426, 0.6088, 0.6262], ["Sc", 0.8796, 0.5307, 0.7741], ["Sc", 0.9104, 0.2666, 0.7188], ["Sc", 0.4112, 0.0787, 0.599], ["O", 0.0771, 0.5984, 0.7072], ["O", 0.959, 0.3302, 0.5755], ["O", 0.8384, 0.8667, 0.9727], ["O", 0.364, 0.4182, 0.8], ["Sc", 0.4952, 0.1029, 0.7663], ["O", 0.578, 0.5907, 0.8441], ["O", 0.7734, 0.6547, 0.8927], ["O", 0.1287, 0.9761, 0.5359], ["Sc", 0.4496, 0.1964, 0.8523], ["O", 0.56, 0.7141, 0.6537], ["O", 0.6462, 0.0494, 0.9478], ["Sc", 0.4135, 0.3244, 0.551], ["Sc", 0.0836, 0.2653, 0.553], ["O", 0.5164, 0.4212, 0.5227], ["Sc", 0.0064, 0.1175, 0.7989], ["O", 0.0736, 0.2499, 0.8168], ["Sc", 0.2594, 0.4682, 0.6202], ["Sc", 0.6405, 0.3248, 0.8973], ["O", 0.7407, 0.2052, 0.5276], ["O", 0.2252, 0.6652, 0.8884], ["O", 0.4452, 0.0506, 0.8226], ["O", 0.2279, 0.3332, 0.9111], ["O", 0.3509, 0.9978, 0.5219], ["O", 0.6046, 0.833, 0.848], ["Sc", 0.8111, 0.0611, 0.5288], ["Sc", 0.3322, 0.2742, 0.7807], ["Sc", 0.8857, 0.324, 0.6307], ["O", 0.2078, 0.7454, 0.7286], ["Sc", 0.2672, 0.527, 0.8179], ["O", 0.7139, 0.477, 0.5512], ["Sc", 0.8189, 0.8155, 0.9141], ["Sc", 0.3606, 0.6225, 0.5675], ["Sc", 0.0509, 0.4736, 0.6771], ["O", 0.6613, 0.8167, 0.5849], ["O", 0.9913, 0.6269, 0.7901], ["Sc", 0.5847, 0.9915, 0.8383], ["O", 0.6838, 0.6971, 0.5079], ["O", 0.5755, 0.1265, 0.878], ["O", 0.1523, 0.0476, 0.7838], ["O", 0.1731, 0.3557, 0.5877], ["Sc", 0.1253, 0.6398, 0.7607], ["O", 0.6028, 0.3628, 0.6958], ["Sc", 0.2531, 0.7861, 0.8396], ["O", 0.0077, 0.0242, 0.8474], ["O", 0.7003, 0.3754, 0.8419], ["O", 0.1751, 0.3811, 0.6684], ["O", 0.2056, 0.6688, 0.8088], ["O", 0.8644, 0.3476, 0.4889], ["O", 0.9533, 0.8914, 0.5902], ["O", 0.0576, 0.5706, 0.9147], ["O", 0.1581, 0.1504, 0.9839], ["Sc", 0.0398, 0.0167, 0.579], ["O", 0.864, 0.4633, 0.877], ["O", 0.4226, 0.7987, 0.5122], ["O", 0.6661, 0.8111, 0.933], ["O", 0.0917, 0.4103, 0.5203], ["O", 0.6172, 0.7214, 0.7812], ["Sc", 0.6465, 0.2167, 0.5864], ["O", 0.1629, 0.874, 0.9258], ["O", 0.5149, 0.6306, 0.5635], ["O", 0.3861, 0.199, 0.9083], ["Sc", 0.7054, 0.4778, 0.6819], ["O", 0.7677, 0.5941, 0.8067], ["O", 0.9341, 0.206, 0.6644], ["Sc", 0.7635, 0.1086, 0.7852], ["O", 0.0011, 0.3928, 0.7269], ["O", 0.8667, 0.1947, 0.813], ["O", 0.9449, 0.9426, 0.6944], ["O", 0.409, 0.6086, 0.796], ["O", 0.3905, 0.3597, 0.9731], ["O", 0.2622, 0.9485, 0.8644], ["Sc", 0.8424, 0.3244, 0.8461], ["O", 0.2008, 0.2885, 0.7508], ["O", 0.4866, 0.2402, 0.7946], ["Sc", 0.4877, 0.4661, 0.8334], ["O", 0.3239, 0.038, 0.9528], ["O", 0.7685, 0.3059, 0.5976], ["O", 0.83, 0.972, 0.9036], ["O", 0.8271, 0.8991, 0.514], ["Sc", 0.1832, 0.8836, 0.7507], ["Sc", 0.667, 0.6092, 0.935], ["Sc", 0.6905, 0.7217, 0.6314], ["Sc", 0.2319, 0.246, 0.6317], ["Sc", 0.6047, 0.9637, 0.5749], ["O", 0.1337, 0.1517, 0.5867], ["Sc", 0.2394, 0.0863, 0.5445], ["O", 0.1446, 0.5628, 0.6393], ["O", 0.912, 0.5038, 0.5358], ["O", 0.3559, 0.4573, 0.5699], ["O", 0.402, 0.7557, 0.8642], ["Sc", 0.5048, 0.7078, 0.8209], ["O", 0.5711, 0.1851, 0.7277], ["O", 0.543, 0.5704, 0.716], ["O", 0.6215, 0.0299, 0.7834], ["Sc", 0.2212, 0.0242, 0.6518], ["O", 0.1559, 0.1563, 0.674], ["O", 0.1531, 0.1764, 0.5049], ["O", 0.0696, 0.9954, 0.6371], ["O", 0.7489, 0.5803, 0.6428], ["O", 0.3544, 0.3453, 0.6385], ["O", 0.7658, 0.5285, 0.7317], ["Sc", 0.8186, 0.8498, 0.5702], ["O", 0.6077, 0.2099, 0.6425], ["Sc", 0.2911, 0.0284, 0.8119], ["O", 0.1581, 0.1315, 0.8928], ["Sc", 0.1749, 0.2669, 0.8586], ["Sc", 0.6834, 0.2303, 0.6914], ["O", 0.4624, 0.9241, 0.5921], ["O", 0.5189, 0.658, 0.9257], ["O", 0.2975, 0.2079, 0.8325], ["O", 0.2723, 0.9913, 0.5943], ["O", 0.4755, 0.9528, 0.9045], ["Sc", 0.1885, 0.1302, 0.735], ["O", 0.1634, 0.4301, 0.845], ["O", 0.5503, 0.1053, 0.5745], ["O", 0.3198, 0.5825, 0.5082], ["O", 0.0165, 0.151, 0.7366], ["Sc", 0.7313, 0.0965, 0.9005], ["Sc", 0.5721, 0.4831, 0.5722], ["O", 0.8791, 0.0069, 0.7839], ["Sc", 0.3413, 0.8816, 0.5622], ["O", 0.809, 0.5516, 0.9598], ["O", 0.6261, 0.6229, 0.9916], ["Sc", 0.5338, 0.8118, 0.9023], ["Sc", 0.9785, 0.7637, 0.8148], ["O", 0.2672, 0.7485, 0.5679], ["O", 0.5595, 0.4578, 0.7785], ["O", 0.854, 0.7671, 0.6439], ["O", 0.1844, 0.5548, 0.5685], ["Sc", 0.5051, 0.097, 0.929], ["O", 0.323, 0.5508, 0.7036], ["Sc", 0.3795, 0.3714, 0.9137], ["Sc", 0.8678, 0.9689, 0.8479], ["O", 0.7331, 0.0431, 0.8437], ["Sc", 0.7256, 0.5216, 0.8588], ["Sc", 0.472, 0.6001, 0.6624]]}, "structure_after_r2scan": {"lattice_angstrom": [[13.113, 0.0, 0.0], [0.0, 13.113, 0.0], [0.0, 0.0, 34.645]], "sites_fractional": [["In", 0.0351, 0.0421, 0.4884], ["In", 0.2327, 0.2499, 0.4634], ["In", 0.9617, 0.4585, 0.4786], ["In", 0.2902, 0.7313, 0.4777], ["In", 0.4498, 0.9569, 0.4864], ["In", 0.7443, 0.2493, 0.4652], ["In", 0.4259, 0.4793, 0.4764], ["In", 0.7528, 0.7995, 0.4701], ["Sb", 0.1058, 0.3804, 0.4216], ["Sb", 0.3771, 0.1158, 0.4304], ["Sb", 0.1342, 0.8731, 0.4393], ["Sb", 0.3793, 0.6192, 0.4176], ["Sb", 0.6068, 0.3804, 0.4291], ["Sb", 0.881, 0.1082, 0.4294], ["Sb", 0.6054, 0.8943, 0.425], ["Sb", 0.8729, 0.6319, 0.4337], ["In", 0.9909, 0.2414, 0.3777], ["In", 0.247, 0.9938, 0.3823], ["In", 0.0065, 0.753, 0.3843], ["In", 0.2426, 0.4949, 0.3761], ["In", 0.4994, 0.2468, 0.3801], ["In", 0.7487, 0.9984, 0.3779], ["In", 0.5091, 0.7546, 0.3762], ["In", 0.7469, 0.5007, 0.3827], ["Sb", 0.125, 0.125, 0.3312], ["Sb", 0.375, 0.375, 0.3312], ["Sb", 0.125, 0.625, 0.3312], ["Sb", 0.375, 0.875, 0.3312], ["Sb", 0.625, 0.125, 0.3312], ["Sb", 0.875, 0.375, 0.3312], ["Sb", 0.625, 0.625, 0.3312], ["Sb", 0.875, 0.875, 0.3312], ["In", 0.0, 0.0, 0.2839], ["In", 0.25, 0.25, 0.2839], ["In", 0.0, 0.5, 0.2839], ["In", 0.25, 0.75, 0.2839], ["In", 0.5, 0.0, 0.2839], ["In", 0.75, 0.25, 0.2839], ["In", 0.5, 0.5, 0.2839], ["In", 0.75, 0.75, 0.2839], ["Sb", 0.125, 0.375, 0.2366], ["Sb", 0.375, 0.125, 0.2366], ["Sb", 0.125, 0.875, 0.2366], ["Sb", 0.375, 0.625, 0.2366], ["Sb", 0.625, 0.375, 0.2366], ["Sb", 0.875, 0.125, 0.2366], ["Sb", 0.625, 0.875, 0.2366], ["Sb", 0.875, 0.625, 0.2366], ["In", 0.0, 0.25, 0.1892], ["In", 0.25, 0.0, 0.1892], ["In", 0.0, 0.75, 0.1892], ["In", 0.25, 0.5, 0.1892], ["In", 0.5, 0.25, 0.1892], ["In", 0.75, 0.0, 0.1892], ["In", 0.5, 0.75, 0.1892], ["In", 0.75, 0.5, 0.1892], ["Sb", 0.125, 0.125, 0.1419], ["Sb", 0.375, 0.375, 0.1419], ["Sb", 0.125, 0.625, 0.1419], ["Sb", 0.375, 0.875, 0.1419], ["Sb", 0.625, 0.125, 0.1419], ["Sb", 0.875, 0.375, 0.1419], ["Sb", 0.625, 0.625, 0.1419], ["Sb", 0.875, 0.875, 0.1419], ["In", 0.9973, 0.999, 0.0917], ["In", 0.2504, 0.2532, 0.0936], ["In", 0.0037, 0.4992, 0.0948], ["In", 0.2412, 0.7553, 0.0925], ["In", 0.4989, 0.004, 0.0934], ["In", 0.7622, 0.2376, 0.0932], ["In", 0.5008, 0.5002, 0.0951], ["In", 0.7411, 0.7609, 0.0938], ["Sb", 0.1284, 0.3825, 0.044], ["Sb", 0.3874, 0.1407, 0.0456], ["Sb", 0.1129, 0.8704, 0.0387], ["Sb", 0.3741, 0.6273, 0.0493], ["Sb", 0.6348, 0.3772, 0.0504], ["Sb", 0.8566, 0.0997, 0.0401], ["Sb", 0.5987, 0.8634, 0.0446], ["Sb", 0.888, 0.6458, 0.052], ["In", 0.0299, 0.2066, 0.0176], ["In", 0.2426, 0.0197, 0.0061], ["In", 0.9423, 0.7783, 0.99], ["In", 0.2799, 0.4914, 0.9998], ["In", 0.496, 0.2944, 0.9984], ["In", 0.6859, 0.9331, 0.9761], ["In", 0.486, 0.7246, 0.9901], ["In", 0.7365, 0.5393, 0.0146], ["O", 0.3126, 0.1293, 0.6459], ["O", 0.3253, 0.1924, 0.5665], ["Sc", 0.0935, 0.9653, 0.8839], ["Sc", 0.694, 0.758, 0.8106], ["Sc", 0.0169, 0.4829, 0.5742], ["O", 0.0886, 0.7715, 0.6439], ["O", 0.312, 0.3581, 0.4984], ["O", 0.5244, 0.2608, 0.9415], ["O", 0.2467, 0.8805, 0.7926], ["O", 0.9373, 0.0977, 0.5371], ["Sc", 0.351, 0.628, 0.9079], ["O", 0.8783, 0.4033, 0.7919], ["O", 0.9944, 0.8506, 0.7762], ["Sc", 0.0895, 0.7197, 0.9103], ["O", 0.5204, 0.3317, 0.5861], ["Sc", 0.7732, 0.599, 0.5333], ["Sc", 0.123, 0.6857, 0.5966], ["Sc", 0.8794, 0.567, 0.9147], ["O", 0.6232, 0.4693, 0.9089], ["O", 0.572, 0.9185, 0.5218], ["O", 0.9297, 0.4685, 0.6293], ["Sc", 0.5941, 0.5892, 0.7574], ["Sc", 0.2026, 0.4145, 0.7216], ["Sc", 0.8062, 0.36, 0.5439], ["O", 0.9881, 0.6344, 0.5831], ["O", 0.7617, 0.8096, 0.7665], ["Sc", 0.1661, 0.4874, 0.9078], ["O", 0.7916, 0.6892, 0.577], ["O", 0.2523, 0.5716, 0.9495], ["Sc", 0.2207, 0.1666, 0.9345], ["Sc", 0.3632, 0.547, 0.7558], ["O", 0.3442, 0.4851, 0.8873], ["O", 0.1613, 0.9896, 0.7086], ["O", 0.4689, 0.3364, 0.8694], ["O", 0.7399, 0.0051, 0.5754], ["Sc", 0.4861, 0.3451, 0.6445], ["O", 0.9372, 0.733, 0.9296], ["Sc", 0.9624, 0.8623, 0.6472], ["O", 0.4044, 0.8251, 0.9527], ["Sc", 0.5568, 0.7606, 0.5372], ["O", 0.3012, 0.1304, 0.7605], ["Sc", 0.8694, 0.8957, 0.7477], ["O", 0.8355, 0.8054, 0.8468], ["Sc", 0.8768, 0.6305, 0.6228], ["Sc", 0.0275, 0.3673, 0.7804], ["Sc", 0.1541, 0.6695, 0.6826], ["Sc", 0.3105, 0.9034, 0.9175], ["Sc", 0.4935, 0.3473, 0.7474], ["Sc", 0.9889, 0.0841, 0.6832], ["O", 0.7517, 0.1892, 0.7347], ["O", 0.1205, 0.4899, 0.7741], ["O", 0.7743, 0.3494, 0.6792], ["O", 0.3495, 0.3819, 0.7349], ["Sc", 0.2187, 0.4654, 0.5273], ["O", 0.0689, 0.8078, 0.8624], ["O", 0.7482, 0.2407, 0.8918], ["O", 0.5417, 0.4896, 0.6349], ["O", 0.3318, 0.6011, 0.6273], ["Sc", 0.8267, 0.5364, 0.7725], ["Sc", 0.8795, 0.2655, 0.7174], ["Sc", 0.3907, 0.0797, 0.6007], ["O", 0.0248, 0.5992, 0.7026], ["O", 0.9389, 0.3274, 0.5743], ["O", 0.8257, 0.8632, 0.9699], ["O", 0.3129, 0.4406, 0.8056], ["Sc", 0.459, 0.117, 0.7664], ["O", 0.5227, 0.593, 0.8506], ["O", 0.7459, 0.6526, 0.8953], ["O", 0.1093, 0.9771, 0.5362], ["Sc", 0.4188, 0.1955, 0.8512], ["O", 0.5558, 0.7163, 0.6552], ["O", 0.6273, 0.0563, 0.9458], ["Sc", 0.3941, 0.3257, 0.5516], ["Sc", 0.0657, 0.2657, 0.5529], ["O", 0.4988, 0.4223, 0.5226], ["Sc", 0.9748, 0.1158, 0.8008], ["O", 0.0354, 0.2524, 0.8212], ["Sc", 0.24, 0.469, 0.6203], ["Sc", 0.6152, 0.3218, 0.8942], ["O", 0.7249, 0.2047, 0.5251], ["O", 0.2027, 0.6366, 0.8783], ["O", 0.4109, 0.056, 0.822], ["O", 0.2095, 0.3251, 0.9186], ["O", 0.3323, 0.9988, 0.5234], ["O", 0.5715, 0.8321, 0.847], ["Sc", 0.7931, 0.0622, 0.528], ["Sc", 0.2932, 0.2888, 0.7853], ["Sc", 0.864, 0.3198, 0.6293], ["O", 0.1423, 0.7545, 0.7292], ["Sc", 0.2017, 0.541, 0.8243], ["O", 0.6971, 0.4795, 0.5499], ["Sc", 0.7976, 0.8086, 0.9119], ["Sc", 0.3425, 0.6219, 0.568], ["Sc", 0.0268, 0.4702, 0.6737], ["O", 0.6435, 0.8171, 0.5837], ["O", 0.9345, 0.6372, 0.7834], ["Sc", 0.5502, 0.9938, 0.8395], ["O", 0.6724, 0.7008, 0.508], ["O", 0.5533, 0.1337, 0.8763], ["O", 0.1199, 0.0499, 0.7841], ["O", 0.1498, 0.3576, 0.5887], ["Sc", 0.0722, 0.6325, 0.7573], ["O", 0.5721, 0.3767, 0.6975], ["Sc", 0.2241, 0.78, 0.8372], ["O", 0.9824, 0.0156, 0.8478], ["O", 0.6715, 0.3795, 0.8405], ["O", 0.1592, 0.3836, 0.6679], ["O", 0.1243, 0.6823, 0.8092], ["O", 0.8555, 0.3439, 0.4879], ["O", 0.9319, 0.8937, 0.5901], ["O", 0.0371, 0.5613, 0.918], ["O", 0.1461, 0.1419, 0.9863], ["Sc", 0.0193, 0.0186, 0.5792], ["O", 0.8369, 0.4706, 0.8724], ["O", 0.4057, 0.802, 0.5112], ["O", 0.6482, 0.8179, 0.9333], ["O", 0.0754, 0.4112, 0.5202], ["O", 0.5603, 0.7189, 0.7822], ["Sc", 0.625, 0.2194, 0.5878], ["O", 0.1595, 0.8537, 0.9268], ["O", 0.4974, 0.6322, 0.5626], ["O", 0.3609, 0.1895, 0.9069], ["Sc", 0.6857, 0.4763, 0.6771], ["O", 0.7169, 0.5994, 0.8051], ["O", 0.9075, 0.2026, 0.664], ["Sc", 0.7315, 0.1094, 0.7862], ["O", 0.9831, 0.3835, 0.7213], ["O", 0.8347, 0.1944, 0.8139], ["O", 0.9205, 0.9448, 0.6956], ["O", 0.3349, 0.6417, 0.8045], ["O", 0.3774, 0.3836, 0.9756], ["O", 0.2321, 0.9491, 0.8633], ["Sc", 0.8137, 0.328, 0.8434], ["O", 0.1622, 0.2912, 0.7548], ["O", 0.4464, 0.2561, 0.7945], ["Sc", 0.4435, 0.4651, 0.8383], ["O", 0.3064, 0.0337, 0.9503], ["O", 0.7486, 0.3063, 0.5954], ["O", 0.8057, 0.9647, 0.9013], ["O", 0.8117, 0.9012, 0.5121], ["Sc", 0.1345, 0.8919, 0.753], ["Sc", 0.6429, 0.6012, 0.9364], ["Sc", 0.6837, 0.7236, 0.6302], ["Sc", 0.21, 0.2493, 0.6332], ["Sc", 0.5857, 0.964, 0.5757], ["O", 0.1155, 0.1526, 0.5872], ["Sc", 0.221, 0.0872, 0.5458], ["O", 0.1244, 0.5656, 0.6391], ["O", 0.8942, 0.5024, 0.5344], ["O", 0.3357, 0.4585, 0.5689], ["O", 0.3656, 0.7676, 0.8734], ["Sc", 0.4627, 0.7137, 0.8259], ["O", 0.5274, 0.203, 0.7274], ["O", 0.4739, 0.5869, 0.7181], ["O", 0.585, 0.0468, 0.7845], ["Sc", 0.1952, 0.0287, 0.6529], ["O", 0.1316, 0.1617, 0.6747], ["O", 0.1367, 0.1767, 0.505], ["O", 0.0453, 0.9998, 0.6376], ["O", 0.7388, 0.5806, 0.6405], ["O", 0.3372, 0.3471, 0.636], ["O", 0.7192, 0.5359, 0.7287], ["Sc", 0.8002, 0.8528, 0.5679], ["O", 0.5864, 0.2194, 0.6437], ["Sc", 0.2577, 0.0281, 0.812], ["O", 0.1263, 0.1266, 0.8948], ["Sc", 0.1398, 0.2675, 0.8628], ["Sc", 0.6486, 0.2385, 0.6955], ["O", 0.4435, 0.9256, 0.5935], ["O", 0.4939, 0.6605, 0.9302], ["O", 0.2635, 0.216, 0.8352], ["O", 0.2522, 0.992, 0.5953], ["O", 0.4608, 0.9606, 0.8974], ["Sc", 0.1582, 0.1363, 0.7364], ["O", 0.1354, 0.4269, 0.855], ["O", 0.5314, 0.106, 0.577], ["O", 0.3021, 0.5869, 0.5074], ["O", 0.9861, 0.1565, 0.7381], ["Sc", 0.7105, 0.0945, 0.897], ["Sc", 0.5571, 0.4857, 0.5711], ["O", 0.8494, 0.0111, 0.7842], ["Sc", 0.3231, 0.8828, 0.5634], ["O", 0.7889, 0.5407, 0.9587], ["O", 0.6155, 0.6256, 0.9934], ["Sc", 0.5141, 0.8157, 0.9054], ["Sc", 0.9731, 0.7553, 0.8192], ["O", 0.2524, 0.7483, 0.5701], ["O", 0.5058, 0.4773, 0.7806], ["O", 0.836, 0.768, 0.6453], ["O", 0.1687, 0.5559, 0.5686], ["Sc", 0.482, 0.0953, 0.9269], ["O", 0.2447, 0.5643, 0.7175], ["Sc", 0.3734, 0.3472, 0.9179], ["Sc", 0.8418, 0.9593, 0.8449], ["O", 0.7042, 0.033, 0.8426], ["Sc", 0.6937, 0.5253, 0.8584], ["Sc", 0.4617, 0.6081, 0.6604]]}, "definitions": "The barrier for holes is the channel's valence edge less the insulator's, and that for electrons is the insulator's conduction edge less the channel's. By our own rule, the glass's valence edge passes over one filled level for every 20 anions, which in oxides usually puts it 0.2 to 0.7 eV under the highest, and with nitrogen can put it further. Its conduction edge passes over up to as many empty levels that are spread over fewer than ten atoms.", "notes_on_the_results": {"caveats": ["The channel has next to no gap in this calculation, and any that the real one has would lower the barrier for electrons."]}, "run_times": ["r²SCAN and HSE06 on the channel's crystal in our DFT code (8 atoms): 59 s on 16 vCPUs (AMD EPYC).", "melt, quench and vibrations of the glass with PET-MAD, 6 runs (105 atoms): 959 to 2,937 s each on 4 vCPUs (AMD EPYC, Intel Xeon).", "r²SCAN relaxation of the glass in our DFT code, 6 runs (105 atoms): 75 to 466 s each on 16 vCPUs (AMD EPYC, Intel Xeon).", "levels of the glass in our DFT code, once with HSE06 and twice with dielectric-dependent PBE0, 6 runs (105 atoms): 253 to 497 s each on 16 vCPUs (AMD EPYC).", "melt and quench of the insulator on the channel with PET-MAD, 10 runs (285 atoms): 761 to 2,322 s each on 16 vCPUs (AMD EPYC, Intel Xeon).", "r²SCAN relaxation of the stack in our DFT code, 10 runs (285 atoms): 417 to 1,262 s each on 16 vCPUs (AMD EPYC, Intel Xeon)."]}